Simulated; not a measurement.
{"formula": "SrCoP2O7", "space_group": "P2_1/c", "property": "effective masses", "method": {"name": "r²SCAN+U without spin–orbit coupling or phonons, as the bare bands' conductivity masses, averaged over each edge's carriers at 300 K", "program": "The DFT code and BoltzTraP2 26.3.1"}, "notes": ["A carrier's mass is the harmonic mean over directions.", "The distance to the next band is the least at one k-point, among the states within 0.1 eV of the edge.", "The moments are held in their order, which a real crystal may have lost at 300 K. Another order, even of nearly the same energy, can halve or double a heavy mass.", "Values are capped at 50 mₑ. A heavier mass is only rough, and the interpolation's noise can make it far too light.", "These masses can depend strongly on the U, and with the same U two codes differed by a quarter in one of our tests. Real carriers in such a crystal may hop as small polarons, which are left out.", "Coordinates of k are in the reciprocal axes of the conventional cell.", "The remaining notes are on the crystal's structure and ground state.", "In our tests on oxides, the gap in r²SCAN with a U missed measured ones by 0.5 eV on average, and was about as often too wide as too narrow.", "r²SCAN+U can choose the wrong magnetic order, or give one to a crystal that really has none."], "caution": "Some of these results are doubtful; see the notes after them.", "structure": {"cell": {"a": 5.337, "b": 8.243, "c": 13.774, "beta": 112.68}, "sites": [["Sr", "4e", 0.0082, 0.1609, 0.2219], ["Co", "4e", 0.2829, 0.6493, 0.6048], ["P", "4e", 0.3344, 0.1996, 0.0193], ["P", "4e", 0.4176, 0.0352, 0.6655], ["O", "4e", 0.1139, 0.1846, 0.9095], ["O", "4e", 0.1935, 0.0601, 0.7053], ["O", "4e", 0.2688, 0.0986, 0.1], ["O", "4e", 0.3198, 0.1135, 0.55], ["O", "4e", 0.3179, 0.6191, 0.7655], ["O", "4e", 0.3775, 0.6668, 0.4733], ["O", "4e", 0.4784, 0.6413, 0.1525]], "relaxed_in": "r²SCAN+U (U = 2.3 eV on Co)", "starting_structure": "a measured one from the Crystallography Open Database"}, "values": {"electron_mass_mₑ": "over 50", "electron_masses_by_direction_mₑ": {"along b": "over 50", "along a": "over 50", "normal to the ab plane": "over 50"}, "electron_density_of_states_mass_mₑ": 24, "effective_density_of_conduction_states_at_300_K_per_cm3": 2.9e+21, "conduction_bottom_at": "zone-boundary point k = (0, 0.5, 0)", "distance_to_the_next_conduction_band_of_its_spin_eV": 0.0, "hole_mass_mₑ": 25, "hole_masses_by_direction_mₑ": {"at 17° from a": 13, "at 17° from the normal to the ab plane": 39, "along b": "over 50"}, "hole_density_of_states_mass_mₑ": 12, "effective_density_of_valence_states_at_300_K_per_cm3": 1.1e+21, "valence_top_at": "zone-boundary point k = (0, 0.5, 0)", "distance_to_the_next_valence_band_of_its_spin_eV": 0.0}, "ground_state": {"method": "r²SCAN+U", "program": "dft", "energy_above_hull_meV_per_atom": 0, "magnetic_order": "antiferromagnetic", "kind_of_order_is_decided_in_this_method": false}, "notes_on_the_results": {"notes": ["Electrons, whose edge lies at the zone-boundary point k = (0, 0.5, 0): 56 mₑ along b, 80 along a and 5300 normal to the ab plane, with a harmonic mean of 98. Their density-of-states mass, with all bands and valleys, is 23.7 mₑ. Two bands of one spin meet at the edge.", "Holes, whose edge lies at the zone-boundary point k = (0, 0.5, 0): 13.1 mₑ at 17° from a, 38.7 at 17° from the normal to the ab plane and 61 along b, with a harmonic mean of 25.2. Their density-of-states mass, with all bands and valleys, is 12.4 mₑ. At the edge's own wavevector, the next band of its spin lies 0.05 eV lower. Among the states within 0.1 eV of the edge, that vertical distance falls to zero.", "The remaining notes are on the crystal's structure and ground state.", "The magnetic order is undecided, since the lowest states are too close to rank with confidence."], "on_the_method": {"known_error": "We have no test on magnets or on bands as narrow as its electrons' and holes', whose masses depend strongly on the functional and the U, and whose real carriers often hop as small polarons."}}, "run_times": {"this_property": ["r²SCAN+U single point with band energies, 6 runs (44 atoms, 72 k-points, spin-polarised): from 2.2 min (bands at 36 k-points) to 7.8 min (bands at 160 k-points) on 16 vCPUs (AMD EPYC), summing to 28 min.", "BoltzTraP2, band interpolation and Boltzmann transport (44 atoms, 20 bands, 86 irreducible k-points): 4 s on 4 vCPUs (Intel Xeon).", "Together these used 7.5 vCPU-hours."]}}